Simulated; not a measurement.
{"formula": "C6H12O14P2Zn", "space_group": "P-1", "property": "Seebeck coefficient against doping and temperature", "of": {"carriers": "electrons"}, "method": {"name": "Boltzmann equation at a constant relaxation time, on r²SCAN's bands with spin–orbit coupling and without rVV10", "program": "The DFT code and BoltzTraP2 26.3.1", "known_error": "In our only tests with gaps over 1 eV in r²SCAN, on three oxides and TiCoSb, whose gaps reach 2.2 eV, it fell short of all 14 measured coefficients, typically by a third. Our checks add no k-points between the lines that a note describes, so a value can occasionally be off by several times what they show, above all where many bands cross near an edge, as in a supercell."}, "notes": ["Each mass is that of one parabolic band with as many electrons and the same conductivity or Seebeck coefficient.", "While one sign of carrier conducts, the coefficient depends on how the relaxation time changes with energy, and not on its length. The second set of values has scattering in proportion to the density of states, which in doped crystals missed measurements by more, nearly always falling short, and sometimes had the wrong sign.", "The highest power factor is sought among the dopings of 10¹⁷ to 10²¹ per cm³ that give the coefficient the carriers' own sign, and leave the Fermi level within 0.5 eV of the gap.", "Doping only moves the Fermi level in the static crystal's bands, which is crude at 10²¹ per cm³. Phonon drag and polarons are left out, and whether the crystal can be so doped or so heated isn't calculated.", "The remaining notes are on the crystal's structure and ground state.", "The gap in r²SCAN+rVV10 is typically 20 to 30% too narrow, by our tests."], "caution": "Some of these results are doubtful; see the notes after them.", "values": {"net_doping_per_cm3": [1e+18, 1e+19, 1e+20, 1e+21], "seebeck_coefficient_microvolt_per_K": {"300 K": [-691, -493, -294, -91], "600 K": [-729, -531, -332, -125], "900 K": [-747, -548, -349, -142]}, "seebeck_coefficient_with_scattering_by_density_of_states_microvolt_per_K": {"300 K": [-708, -509, -310, -115], "600 K": [-751, -553, -354, -146], "900 K": [-762, -564, -364, -154]}, "seebeck_coefficient_by_axis_microvolt_per_K": {"best conducting": {"300 K": [-694, -496, -297, -94], "600 K": [-732, -534, -334, -127], "900 K": [-748, -549, -350, -142]}, "second": {"300 K": [-663, -464, -264, -44], "600 K": [-696, -497, -298, -93], "900 K": [-733, -535, -336, -146]}, "third": {"300 K": [-632, -434, -235, -36], "600 K": [-677, -479, -279, -76], "900 K": [-713, -514, -316, -123]}}, "conductivity_over_relaxation_time_1e18_per_ohm_m_s": {"300 K": [0.0067, 0.067, 0.67, 6.2], "600 K": [0.0061, 0.061, 0.6, 5.6], "900 K": [0.0054, 0.054, 0.54, 5.0]}, "conductivity_over_relaxation_time_by_axis_1e18_per_ohm_m_s": {"best conducting": {"300 K": [0.018, 0.18, 1.8, 17], "600 K": [0.017, 0.17, 1.7, 16], "900 K": [0.015, 0.15, 1.5, 14]}, "second": {"300 K": [0.002, 0.02, 0.19, 1.3], "600 K": [0.0014, 0.014, 0.13, 0.99], "900 K": [0.0011, 0.011, 0.11, 0.88]}, "third": {"300 K": [5.7e-05, 0.00056, 0.0053, 0.029], "600 K": [3.3e-05, 0.00032, 0.0031, 0.021], "900 K": [2.4e-05, 0.00024, 0.0023, 0.017]}}, "fermi_level_above_the_conduction_band_bottom_eV": {"300 K": [-0.16, -0.1, -0.04, 0.05], "600 K": [-0.35, -0.23, -0.11, 0.04], "900 K": [-0.55, -0.38, -0.19, 0.02]}, "conductivity_mass_in_electron_masses": {"300 K": [4.2, 4.2, 4.2, 4.5], "600 K": [4.6, 4.6, 4.7, 5.0], "900 K": [5.2, 5.2, 5.2, 5.7]}, "seebeck_mass_in_electron_masses": {"300 K": [4.6, 4.6, 4.5, 3.2], "600 K": [3.1, 3.1, 3.0, 2.4], "900 K": [2.4, 2.4, 2.3, 1.9]}, "highest_power_factor_over_relaxation_time_1e10_W_per_m_K2_s": {"300 K": 7.8, "600 K": 10, "900 K": 11}, "doping_at_that_power_factor_per_cm3": {"300 K": 4e+20, "600 K": 5e+20, "900 K": 6e+20}, "seebeck_coefficient_at_that_power_factor_microvolt_per_K": {"300 K": -182, "600 K": -189, "900 K": -192}, "gap_of_these_bands_eV": 3.74}, "structure": {"cell": {"a": 5.066, "b": 5.31, "c": 11.747, "alpha": 86.73, "beta": 88.59, "gamma": 86.29}, "sites": [["Zn", "1a", 0, 0, 0], ["H", "2i", 0.0571, 0.9942, 0.3998], ["H", "2i", 0.2112, 0.1564, 0.7982], ["H", "2i", 0.2983, 0.0616, 0.2826], ["H", "2i", 0.3796, 0.7568, 0.8346], ["H", "2i", 0.4385, 0.1254, 0.8879], ["H", "2i", 0.4499, 0.3049, 0.5545], ["C", "2i", -0.0174, 0.6423, 0.6751], ["C", "2i", 0.1328, 0.1252, 0.3355], ["C", "2i", 0.2102, 0.5696, 0.5992], ["P", "2i", 0.2674, 0.4942, 0.1348], ["O", "2i", 0.0861, 0.5485, 0.2485], ["O", "2i", 0.1603, 0.2888, 0.0732], ["O", "2i", 0.2801, 0.7552, 0.078], ["O", "2i", 0.281, 0.045, 0.8605], ["O", "2i", 0.2964, 0.3313, 0.6101], ["O", "2i", 0.3036, 0.7259, 0.5309], ["O", "2i", 0.4504, 0.5826, 0.8177]], "relaxed_in": "r²SCAN+rVV10", "starting_structure": "a measured one from the Crystallography Open Database"}, "ground_state": {"method": "r²SCAN+rVV10", "program": "dft", "energy_above_hull_meV_per_atom": 133, "magnetic_order": "none"}, "notes_on_the_results": {"notes": ["The bands have a gap of 3.74 eV, against a gap of 3.74 eV without spin–orbit coupling.", "Within 0.3 eV of their bottom, the conduction bands have minima at the zone-boundary point k = (0.5, 0.5, 0) (one valley). Here k is in the reciprocal axes of the conventional cell. Valleys with a barrier of under 15 meV between them count as one. Where two bands cross, the interpolation can make the crossing look like a valley.", "The sums count the calculated bands' states within 1.2 eV of the band edges, with BoltzTraP2's limit on the Fermi function's argument (fd._FD_XMAX) set to 60. For the second set, our script finds the mean squared velocity at each energy in bins of 0.005 meV, on up to eight randomly shifted k-meshes.", "BoltzTraP2 interpolated the bands from 900 k-points that symmetry leaves distinct, and misses further points near the edges by about 1 meV. The crystal's lattice planes lie up to 11.7 Å apart, so each k-point near a band edge was put on a line of 16 across the zone, at right angles to those planes. As a check, the sums were repeated with lines of half as many, and with a Fourier series that is smoother from one line to the next, each time with other random shifts. That changes the given tables of Seebeck coefficients and conductivities by 1% or less, with a coefficient's size taken as at least 86 μV/K and at most 500.", "The values without an axis are for grains of all orientations side by side. In so low a symmetry the axes are the conductivity's principal ones, which are found anew at each doping and temperature. It can conduct under 5% as well along the third as it does at best, so the coefficient there is of little use.", "The remaining notes are on the crystal's structure and ground state.", "Its volume ends 6% smaller than in the measured structure from which it began. The calculation leaves out thermal and zero-point expansion."]}, "run_times": {"this_property": ["r²SCAN single point, 2 runs (35 atoms): 8 s (32 k-points) and 17 s (128 k-points) on 16 vCPUs (AMD EPYC).", "r²SCAN single point with band energies, 3 runs (35 atoms, 32 k-points): from 11 s (bands at 38 k-points) to 27 s (bands at 134 k-points) on 16 vCPUs (AMD EPYC), summing to 50 s.", "r²SCAN+SOC single point with band energies, 2 runs (35 atoms, 32 k-points): 46 s (bands at 68 k-points) and 80 s (bands at 117 k-points) on 16 vCPUs (Intel Xeon).", "r²SCAN+SOC single point with band energies, 3 runs (35 atoms, 32 k-points): from 1.7 min (bands at 250 k-points) to 3.7 min (bands at 249 k-points) on 16 vCPUs (Intel Xeon), summing to 8.8 min.", "BoltzTraP2, band interpolation and Boltzmann transport, 3 runs (35 atoms, 9 bands): from 11 s (452 irreducible k-points) to 30 s (900 irreducible k-points) on 4 vCPUs (AMD EPYC), summing to 71 s.", "BoltzTraP2, band interpolation and search for valleys (35 atoms, 9 bands, 157 irreducible k-points): 2 s on 4 vCPUs (Intel Xeon).", "Together these used 3.3 vCPU-hours."]}}